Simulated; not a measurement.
{"formula": "CaCN2", "space_group": "R-3m", "property": "point defect", "of": {"defect": "N vacancy"}, "method": {"name": "HSE06 supercell at one k-point, with the atoms held where r²SCAN left them after a search in PBEsol, and corrected for its size", "program": "VASP 6.6.1, with our DFT code for the band gap and the permittivities, and pydefect 0.10.1 for the correction", "known_error": "Seven anion vacancies' levels were 0.5 eV from measured ones on average."}, "notes": ["Charges from +3 to −3 were calculated, in a supercell of 64 atoms whose images lie 9.8 Å apart. There, at one mean-value k-point, away from Γ, VASP relaxed 13 defect structures with PBEsol, and then, with r²SCAN, the best at each charge that the defect held. A relaxation stops, often at its first step in the second functional, once it is predicted to gain under 4 meV more in the first or 8 meV in the second, and that gain is counted. One that runs out of steps may have up to 50 meV left. The size correction (after Kumagai and Oba) uses a static permittivity of 6.1 to 10.3 by axis.", "Each charge's spin was chosen in PBEsol, at a k-point that splits degenerate levels, so a higher one may be the true one.", "The remaining notes are on the crystal's structure and ground state.", "The gap in r²SCAN is typically 20 to 30% too narrow, by our tests."], "caution": "Some of these results are doubtful; see the notes after them.", "values": {"host_band_gap_eV": 4.82, "stable_charges": [1, 0, -1], "transition_levels": [{"charges": "+1/0", "above_valence_band_eV": 3.9, "below_conduction_band_eV": 0.92}, {"charges": "0/-1", "above_valence_band_eV": 4.49, "below_conduction_band_eV": 0.33}]}, "structure": {"cell": {"a": 3.683, "c": 14.795}, "sites": [["Ca", "3a", 0, 0, 0], ["C", "3b", 0, 0, 0.5], ["N", "6c", 0, 0, 0.417]], "relaxed_in": "r²SCAN", "starting_structure": "a measured one from the Crystallography Open Database"}, "ground_state": {"method": "r²SCAN", "program": "our DFT code", "energy_above_hull_meV_per_atom": 0, "magnetic_order": "none"}, "notes_on_the_results": {"notes": ["VASP then ran HSE06 on four of the defect's structures and on the perfect cell, with the atoms held. Those are the states that were stable in r²SCAN or might become so, and the hybrid hasn't tested any other charge. The valence-band top is the perfect cell's highest level, moved by r²SCAN's step from its k-point to the true top, and the gap of 4.8 eV is HSE06's by our DFT code.", "As the Fermi level rises through the gap, the defect's charge goes from +1 to 0, then −1. (+1/0) lies 3.90 eV above the valence-band top and 0.92 eV below the conduction-band bottom. (0/−1) lies 4.49 eV above the valence-band top and 0.33 eV below the conduction-band bottom.", "Counting from the valence-band top, the study from r²SCAN's energies, in the same gap, has (+1/0) at 3.68 eV; (0/−1) at 4.29 eV.", "At a charge of +1, its nearest C (at first 1.23 Å away) moves about 0.4 Å inwards. At a charge of 0, with one unpaired electron and 66% of the atoms' spin on one C and one N, its nearest C (at first 1.23 Å away) moves about 0.25 Å inwards. At a charge of −1, with two unpaired electrons and 67% of the atoms' spin on one C and one N, its nearest C (at first 1.23 Å away) moves about 0.45 Å inwards.", "In the study in r²SCAN, the last electron at a charge of −1 is bound hardly more deeply, if at all, than one that traps itself in the perfect crystal, which gains 0.50 eV with its self-interaction avoided. So it may belong or pass to the host, and that charge may not be stable. HSE06 often makes so wide a gap too narrow, by a few tenths of an eV or, in the widest, by over 2 eV, so levels may lie further from one edge or both than is given, and one just inside the true gap may be missed."]}, "run_times": {"this_property": ["Our DFT code, r²SCAN single point (4 atoms, 196 k-points): 3 s on 4 vCPUs (AMD EPYC).", "Our DFT code, HSE06 single point with band energies (4 atoms, 108 k-points, bands at 3 k-points): 8 s on 16 vCPUs (AMD EPYC).", "Our DFT code, r²SCAN single point with band energies (4 atoms, 320 k-points, bands at 4 k-points): 5 s on 4 vCPUs (AMD EPYC).", "Our DFT code, r²SCAN DFPT Γ-point phonons, permittivity and Born charges with their ground state (4 atoms, 196 k-points, further k-points of its own for the field's response): 13 s on 4 vCPUs (AMD EPYC).", "pydefect, finite-size charge corrections, 17 runs: 2 to 3 s each on 4 vCPUs, summing to 36 s.", "Its runs, timed or not, include those on the perfect crystal, and the semilocal search for the defect's structures."]}}